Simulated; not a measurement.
{"material": "amorphous SiO₂/largely crystalline HfO₂ with an oxide layer of 75% Tc and 25% Zr", "family": "dipole layers between amorphous silica and largely crystalline hafnia", "design": {"dopant": "Tc", "codopant": "Zr", "share": 25}, "added_cations_1e14_per_cm2": {"Tc": 5.44, "Zr": 1.81}, "method": "Learned potentials made this structure. NEP89 quenched the two films, and PET-MAD relaxed them, and then, with every mass set to 25 u, melted the middle of the stack at 5000 K, held it at 3200 K for 4.5 ps, cooled it to 1400 K in 9 ps and then to 100 K, and relaxed it. r²SCAN at 500 eV (PAW, Γ point, dipole correction) then relaxed it for up to 12 steps, towards 0.12 eV/Å. Atoms tagged 0 stayed where the potentials put them, and those tagged 2 moved as one body. The undoped stacks' and crystalline oxides' values were calculated beforehand in the DFT code, with the same PAW files. A threshold shift is the vacuum step of a blank, which is the same stack with a layer of HfO₂, less this stack's. In trials with Tc alone, no chain of bonds joined the silica to the hafnia in 8 of 11 cells. The shift of such a cell is that of two separate faces with the oxide between them, and not of a bonded gate stack.", "check_against_measurements": "This method missed its check: for six elements, differences between mean shifts were 0.32 V off, where 0.25 was allowed and predicting no change gives 0.44. That supports a large change's direction, and not its size. The other quantities are unchecked. No measured shift was compared for Tc. No measured shift was compared for Zr.", "limits": "There is no silicon channel, gate metal or fixed charge, and the layer was put at the interface by hand. The potentials have no explicit long-range electrostatics. PET-MAD's energies favour large dipoles more than r²SCAN's do, so it probably exaggerates differences between layers. The slab's free faces can set its gap. The melt's height is fixed by an assumed volume for each oxide, which the added thickness mostly repeats.", "note": "This is one small glass. Its step scatters from glass to glass by 0.6 to 1.2 V, depending on the layer, so only the mean of many is a prediction. A state's shares are as the DFT code divides it among the atoms, and another division would give other shares.", "zero_of_the_shifts": "The blank only adds HfO₂ to HfO₂, which should shift nothing, yet its vacuum step lies 0.26 ± 0.05 V from that of the stack with no layer, for an unknown cause. So the zero of these shifts is unsure by about that much, and those from the blank were mostly more negative than the measured ones. This layer's mean shift is negative from the blank and positive from the stack with no layer, so the calculation doesn't show which way it moves a threshold.", "r2SCAN": {"vacuum_step_hafnia_less_silica_eV": -0.838, "slab_gap_eV": 1.189, "highest_filled_state_shares": {"O": 0.95, "Si": 0.0, "Hf": 0.05, "Tc": 0.0, "Zr": 0.0}, "lowest_empty_state_shares": {"O": 0.48, "Si": 0.0, "Hf": 0.03, "Tc": 0.49, "Zr": 0.0}, "threshold_shift_V": -0.577, "largest_force_left_eV_per_angstrom": 0.087, "dopants": {"Tc": {"effective_coordination_number": 4.07, "oxygen_bond_angstrom": 1.731, "share_of_its_oxygens_on_Si": 0.12, "share_of_its_oxygens_on_Hf": 0.46}, "Zr": {"effective_coordination_number": 4.49, "oxygen_bond_angstrom": 2.02, "share_of_its_oxygens_on_Si": 0.11, "share_of_its_oxygens_on_Hf": 0.67}}, "Si_O_Si_bridges": 46, "oxygens_on_one_Si": 4, "O_O_bonds": 0}, "structure_from_the_learned_potentials": {"cell_angstrom": [10.5, 10.5, 32.0], "elements": "O O O O O Si Si O Si Si Si O Si Si O O O Si O Si Si O O Si Si Si O O O O O Si O O O O O O O O Si O O O Si O O O O O O O O Si O O O Si Si O Si Si Si O Si O Si O O O O O Hf O O O Hf O Hf O O O O O O O Hf O O O Hf Hf O O O O Hf O O O O O O Hf Hf O Hf O Hf O O Hf O O Hf Hf O O Hf O Hf O Hf O Hf O Hf O O Hf O Hf O O Hf O O O O O O O Hf Hf Tc O O Tc O O O O O O Tc O O Zr O O Tc O O O O Tc O O O O O Tc O O Zr O O", "tags": "101011000000111100101101001100010011001110100001010111001011010010110110211222221212112212212221212111111112222111222112211211122212121221211211111111111111111111111111111111111", "positions_angstrom": [[0.512, 7.506, 11.438], [6.463, 9.793, 5.478], [8.312, 5.864, 12.459], [7.145, 3.904, 5.859], [5.928, 4.909, 12.717], [9.413, 0.656, 9.267], [5.062, 9.721, 6.316], [4.737, 3.018, 6.402], [2.286, 0.317, 6.396], [1.471, 7.931, 7.665], [6.609, 5.971, 8.752], [3.157, 4.156, 8.132], [1.445, 6.184, 11.718], [9.361, 4.714, 12.084], [1.399, 8.238, 9.241], [5.933, 8.442, 16.175], [5.326, 6.929, 8.377], [5.747, 4.28, 6.594], [2.554, 6.335, 12.88], [3.699, 2.698, 7.592], [0.738, 8.873, 10.558], [4.802, 3.206, 11.153], [3.79, 0.089, 5.76], [4.971, 3.597, 12.712], [8.681, 3.822, 6.427], [6.807, 9.943, 8.746], [10.002, 9.846, 10.077], [3.593, 0.238, 13.269], [4.597, 8.189, 6.207], [6.177, 4.528, 8.145], [0.676, 4.201, 8.771], [3.887, 2.209, 10.283], [8.748, 3.639, 8.047], [8.982, 10.395, 5.539], [0.407, 5.071, 12.311], [6.729, 5.88, 10.342], [1.889, 9.407, 7.108], [8.011, 6.479, 8.031], [9.91, 2.048, 9.934], [7.774, 0.662, 9.266], [2.142, 4.288, 9.412], [4.516, 2.015, 8.811], [3.582, 4.021, 13.468], [9.978, 0.842, 7.756], [9.97, 1.032, 6.14], [5.452, 10.163, 7.856], [8.366, 7.775, 5.716], [2.424, 2.933, 10.266], [2.732, 6.909, 7.413], [1.691, 9.786, 11.504], [0.962, 0.732, 5.532], [5.506, 2.231, 13.395], [4.164, 8.799, 11.526], [3.236, 10.101, 11.817], [9.45, 2.54, 5.78], [2.49, 1.681, 7.27], [6.341, 7.574, 12.279], [7.912, 9.303, 6.057], [5.79, 8.946, 11.614], [6.425, 9.146, 10.118], [9.066, 6.73, 6.771], [6.782, 6.061, 11.946], [4.341, 6.862, 7.068], [4.889, 5.607, 6.162], [5.162, 0.642, 13.63], [9.337, 5.275, 6.089], [9.769, 3.541, 9.294], [6.076, 10.222, 12.601], [0.046, 7.358, 7.101], [2.18, 5.602, 10.367], [9.138, 4.37, 10.532], [7.828, 9.237, 7.691], [9.572, 9.382, 24.982], [6.973, 2.242, 22.715], [1.758, 2.508, 21.53], [0.185, 0.633, 24.702], [6.904, 7.632, 26.072], [5.752, 2.382, 26.512], [4.313, 2.381, 24.992], [2.944, 9.374, 26.454], [9.199, 9.483, 22.945], [0.5, 5.883, 26.518], [4.081, 9.372, 22.77], [5.753, 5.886, 26.512], [4.131, 2.398, 22.851], [3.623, 9.211, 17.557], [6.904, 4.133, 26.078], [2.943, 5.877, 26.466], [9.481, 2.405, 22.849], [0.186, 4.131, 24.705], [9.569, 2.383, 24.984], [2.9, 0.572, 22.32], [2.907, 0.631, 24.507], [5.432, 4.131, 24.696], [2.944, 2.373, 26.471], [3.107, 6.652, 20.692], [9.571, 5.883, 24.98], [1.374, 3.504, 18.767], [0.5, 2.38, 26.522], [7.115, 5.974, 15.944], [3.979, 1.655, 17.788], [6.465, 10.244, 18.317], [6.635, 7.757, 21.884], [3.412, 7.678, 18.706], [0.05, 2.558, 20.304], [1.051, 8.588, 15.955], [0.247, 9.79, 20.145], [5.434, 7.629, 24.686], [4.315, 5.879, 24.991], [2.91, 7.619, 24.506], [8.191, 2.386, 26.45], [8.568, 7.708, 22.311], [1.352, 10.1, 21.774], [7.5, 7.611, 18.303], [1.652, 7.628, 26.091], [1.651, 4.128, 26.098], [8.16, 4.132, 24.493], [0.265, 7.666, 21.74], [4.645, 7.604, 21.992], [8.16, 0.637, 24.492], [6.901, 0.633, 26.075], [7.128, 2.526, 16.688], [5.629, 2.37, 21.238], [8.191, 9.383, 26.442], [2.914, 2.119, 19.326], [1.61, 8.239, 19.625], [8.324, 0.768, 22.381], [2.908, 4.12, 24.514], [0.501, 9.38, 26.519], [4.317, 9.379, 24.984], [6.389, 4.24, 21.44], [1.653, 0.629, 26.093], [4.02, 6.37, 15.172], [0.188, 7.633, 24.697], [3.118, 4.111, 22.227], [5.752, 9.382, 26.505], [8.192, 5.886, 26.444], [1.426, 5.275, 21.969], [8.162, 7.63, 24.49], [9.087, 3.448, 13.124], [4.23, 5.79, 22.837], [5.43, 0.633, 24.69], [8.123, 4.03, 22.338], [1.202, 4.879, 17.251], [9.993, 2.687, 14.531], [10.218, 6.433, 17.182], [10.237, 3.736, 15.894], [7.707, 3.013, 18.195], [10.041, 9.245, 18.149], [9.2, 3.895, 20.668], [9.337, 2.42, 18.389], [5.018, 6.469, 17.85], [6.605, 2.378, 19.405], [3.977, 0.945, 20.654], [2.83, 5.38, 14.565], [1.251, 0.888, 19.36], [9.497, 0.864, 20.679], [4.962, 0.076, 17.079], [7.676, 4.693, 18.234], [6.716, 0.264, 21.19], [6.442, 7.068, 17.031], [5.384, 0.371, 15.174], [2.622, 4.138, 15.902], [4.937, 8.26, 20.05], [8.849, 8.431, 15.757], [10.157, 8.162, 16.778], [9.175, 1.328, 15.042], [1.0, 2.206, 14.002], [8.764, 8.727, 20.49], [3.946, 3.581, 20.469], [3.744, 0.712, 10.778], [1.241, 6.618, 20.786], [2.427, 6.191, 17.844], [9.053, 5.842, 22.808], [6.824, 9.201, 19.918], [1.274, 5.966, 15.069], [0.33, 5.861, 19.606]]}, "structure_after_r2SCAN": {"cell_angstrom": [10.5, 10.5, 32.0], "elements": "O O O O O Si Si O Si Si Si O Si Si O O O Si O Si Si O O Si Si Si O O O O O Si O O O O O O O O Si O O O Si O O O O O O O O Si O O O Si Si O Si Si Si O Si O Si O O O O O Hf O O O Hf O Hf O O O O O O O Hf O O O Hf Hf O O O O Hf O O O O O O Hf Hf O Hf O Hf O O Hf O O Hf Hf O O Hf O Hf O Hf O Hf O Hf O O Hf O Hf O O Hf O O O O O O O Hf Hf Tc O O Tc O O O O O O Tc O O Zr O O Tc O O O O Tc O O O O O Tc O O Zr O O", "tags": "101011000000111100101101001100010011001110100001010111001011010010110110211222221212112212212221212111111112222111222112211211122212121221211211111111111111111111111111111111111", "positions_angstrom": [[0.648, 7.599, 11.484], [6.463, 9.793, 5.478], [8.429, 5.993, 12.407], [7.145, 3.904, 5.859], [6.115, 4.904, 12.712], [9.416, 0.667, 9.272], [5.062, 9.721, 6.316], [4.737, 3.018, 6.402], [2.286, 0.317, 6.396], [1.471, 7.931, 7.665], [6.609, 5.971, 8.752], [3.157, 4.156, 8.132], [1.555, 6.248, 11.691], [9.446, 4.803, 12.067], [1.405, 8.262, 9.235], [6.314, 8.48, 15.893], [5.326, 6.929, 8.377], [5.747, 4.28, 6.594], [2.718, 6.341, 12.795], [3.699, 2.698, 7.592], [0.807, 8.942, 10.559], [4.876, 3.38, 11.035], [3.79, 0.089, 5.76], [5.113, 3.64, 12.613], [8.681, 3.822, 6.427], [6.807, 9.943, 8.746], [10.039, 9.882, 10.089], [3.73, 0.187, 13.317], [4.597, 8.189, 6.207], [6.177, 4.528, 8.145], [0.676, 4.201, 8.771], [3.94, 2.304, 10.289], [8.748, 3.639, 8.047], [8.982, 10.395, 5.539], [0.495, 5.15, 12.271], [6.773, 5.892, 10.332], [1.889, 9.407, 7.108], [8.011, 6.479, 8.031], [9.905, 2.064, 9.932], [7.775, 0.66, 9.27], [2.146, 4.312, 9.404], [4.516, 2.015, 8.811], [3.732, 4.04, 13.387], [9.978, 0.842, 7.756], [9.97, 1.032, 6.14], [5.452, 10.163, 7.856], [8.366, 7.775, 5.716], [2.453, 2.979, 10.287], [2.732, 6.909, 7.413], [1.779, 9.905, 11.44], [0.962, 0.732, 5.532], [5.608, 2.232, 13.207], [4.201, 8.853, 11.452], [3.319, 10.164, 11.829], [9.45, 2.54, 5.78], [2.49, 1.681, 7.27], [6.349, 7.577, 12.265], [7.912, 9.303, 6.057], [5.827, 8.937, 11.565], [6.468, 9.086, 10.076], [9.066, 6.73, 6.771], [6.878, 6.099, 11.928], [4.341, 6.862, 7.068], [4.889, 5.607, 6.162], [5.312, 0.659, 13.531], [9.337, 5.275, 6.089], [9.77, 3.553, 9.293], [6.18, 10.225, 12.492], [0.046, 7.358, 7.101], [2.204, 5.659, 10.301], [9.178, 4.396, 10.539], [7.828, 9.237, 7.691], [10.042, 9.372, 24.709], [7.446, 2.243, 22.433], [2.248, 2.437, 21.393], [0.654, 0.622, 24.43], [7.373, 7.622, 25.8], [6.222, 2.372, 26.24], [4.782, 2.37, 24.72], [3.414, 9.364, 26.182], [9.667, 9.466, 22.668], [0.969, 5.873, 26.245], [4.564, 9.381, 22.51], [6.222, 5.876, 26.24], [4.642, 2.379, 22.585], [3.984, 9.199, 17.376], [7.374, 4.123, 25.805], [3.412, 5.867, 26.193], [9.975, 2.389, 22.519], [0.655, 4.12, 24.433], [10.039, 2.372, 24.712], [3.348, 0.559, 22.051], [3.376, 0.621, 24.234], [5.902, 4.12, 24.424], [3.413, 2.363, 26.198], [3.505, 6.817, 20.5], [10.04, 5.872, 24.708], [1.75, 3.554, 18.692], [0.97, 2.37, 26.249], [7.531, 6.003, 15.679], [4.36, 1.699, 17.556], [6.856, 10.237, 18.091], [7.089, 7.788, 21.632], [3.879, 7.65, 18.504], [0.488, 2.543, 20.247], [1.423, 8.672, 15.625], [0.695, 9.825, 19.822], [5.903, 7.618, 24.414], [4.785, 5.868, 24.719], [3.379, 7.608, 24.234], [8.661, 2.376, 26.177], [9.01, 7.698, 22.047], [1.854, 10.023, 21.433], [7.92, 7.663, 18.006], [2.122, 7.618, 25.819], [2.12, 4.117, 25.825], [8.63, 4.122, 24.22], [0.735, 7.575, 21.548], [5.092, 7.61, 21.754], [8.629, 0.626, 24.22], [7.37, 0.623, 25.803], [7.673, 2.689, 16.399], [6.097, 2.358, 20.952], [8.661, 9.373, 26.17], [3.328, 2.168, 19.104], [1.937, 8.172, 19.283], [8.761, 0.741, 22.121], [3.377, 4.11, 24.241], [0.971, 9.37, 26.247], [4.786, 9.369, 24.711], [6.842, 4.232, 21.152], [2.122, 0.618, 25.821], [4.221, 6.401, 15.033], [0.658, 7.623, 24.425], [3.606, 4.084, 22.001], [6.222, 9.372, 26.233], [8.662, 5.876, 26.172], [1.907, 5.162, 21.479], [8.632, 7.62, 24.218], [9.183, 3.558, 13.148], [4.684, 5.777, 22.563], [5.9, 0.622, 24.418], [8.56, 4.034, 22.07], [1.473, 4.944, 17.234], [10.26, 2.789, 14.423], [10.605, 6.613, 17.008], [10.516, 3.782, 15.82], [8.198, 3.082, 17.953], [10.426, 9.432, 17.812], [9.632, 3.909, 20.408], [9.768, 2.391, 18.224], [5.45, 6.489, 17.575], [7.017, 2.419, 19.074], [4.417, 0.952, 20.382], [3.021, 5.381, 14.495], [1.675, 0.943, 19.131], [9.934, 0.822, 20.437], [5.315, 0.086, 16.922], [8.252, 4.761, 18.064], [7.184, 0.26, 20.902], [6.858, 7.115, 16.742], [5.719, 0.455, 15.042], [2.864, 4.169, 15.839], [5.405, 8.248, 19.804], [9.214, 8.498, 15.465], [10.537, 8.296, 16.482], [9.623, 1.318, 14.872], [1.252, 2.502, 13.741], [9.242, 8.683, 20.21], [4.392, 3.592, 20.229], [3.88, 0.856, 10.913], [1.624, 6.614, 20.468], [2.839, 6.128, 17.747], [9.506, 5.834, 22.537], [7.294, 9.17, 19.661], [1.471, 5.986, 14.963], [0.591, 5.898, 19.329]]}, "run_times": ["melt and quench of 2 cells with the learned potential PET-MAD, 64 runs (177 atoms): 2,389 to 5,946 s each on 4 vCPUs (AMD EPYC, Intel Xeon).", "r²SCAN relaxation, 128 runs (177 atoms): 175 to 1,146 s each on 16 vCPUs (AMD EPYC, Intel Xeon).", "HSE06 single point, 2 runs (177 atoms): 829 to 1,433 s each on 16 vCPUs (AMD EPYC, Intel Xeon)."]}